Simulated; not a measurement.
{"conductor": "CuAl2 (θ phase)", "boundary": "Σ5 (310)[001] symmetric tilt boundary", "disorientation_deg": 36.9, "guest": "Ni in place of Al", "series": ["The resistance that guests add to the Σ5 (310)[001] symmetric tilt boundary of CuAl2 (θ phase)", "The resistance that Ni adds to conductors' grain boundaries"], "method": "Landauer transmission at zero bias between two semi-infinite perfect crystals, from plane-wave PAW DFT in our DFT code, in r²SCAN, PBEsol and LAK (the meta-GGA of Lebeda, Aschebrock and Kümmel), all on one structure. The junction's potential comes from a slab of 162 atoms, with about 15 Å or more of each crystal, k-points that span 38 Å or more, a Gaussian smearing of 0.1 eV and no search for lower electronic states. Each crystal's potential comes from a bulk run of its own. The plane waves fade out smoothly around 480 eV in r²SCAN, 360 eV in PBEsol and 570 eV in LAK. The conductance per area, G, is averaged over the electrons' energies at 300 K, with the atoms at rest, and is summed over 1,334 inequivalent k-points in r²SCAN, which the program refined. With G₁ and G₂ the perfect crystals' ballistic conductances, the specific resistance is 1/G − (1/G₁ + 1/G₂)/2, a formula that takes the arriving electrons' directions to be randomised. 1 fΩ m² is 10⁻¹⁵ Ω m². Those sizes and methods are of the cell with 2.2 guests per nm². The clean boundary has the same cutoffs, in its own repeat.", "structure_found_by": "The clean boundary is flat, ordered and at 0 K. 829 trials on interatomic potentials, ranked by the learned potential PET-MAD, proposed its forms, at the crystal's own composition. r²SCAN relaxed the best in a periodic bicrystal, whose boundaries are about 13 Å apart, and this is the lowest that ended soundly, or the simplest that ties with it. It was then set between two perfect crystals at r²SCAN's lattice, which were held at the offset of that bicrystal's grains, and r²SCAN relaxed the 21 Å between them again, in a slab with about 7 Å or more of each. At 1.1 guests per nm², a learned potential proposed the guest's sites, r²SCAN relaxed 7 of them, and the lowest sound one was taken. Each denser cell starts from that site in a smaller repeat, with no new search, so it needn't be the lowest form at its coverage, and whether it would form wasn't calculated. Every cell was relaxed as a bicrystal with guests at one of its two boundaries, whose grains could part and slide, and then between perfect crystals as the clean one was. The guests are an ordered array, and not a random one. The dilute guest had no moment over 0.1 μB, so no cell has spin.", "tests": "On 15 ordered grain boundaries in 11 conductors, 25 Å of each crystal in the slab changed the resistance by at most 0.5%. Relaxing a region about 10 Å thicker around each of those boundaries changed its resistance by at most 2%. As a second code, SIESTA with TBtrans repeated 200 of our smaller ordered boundaries in PBEsol, on the same structures and by the same formula. Of those, 95 had a guest, and 183 were drawn at random. It gave no result on 2 more. Our DFT code's whole resistance differed from SIESTA's by a median 1.3%, and by at most 20%. In seven null tests, in which the guest was the host's own atom in a shaken supercell, the resistance came within 1.5% of the clean boundary's, and our margin for a real change is twice that. Without the refined run, what the guests add in the main method moved by a median 0.2% of the clean boundary's resistance, and by at most 3%, in 51 cells of 19 cases. A null test at copper's coherent twin was then 3.6% off, so without that run the margin is 7% at a boundary that reflects under a tenth.", "lab_check": "We found no usable measurement of what a known amount of an impurity adds to a boundary's resistance. On elemental metals' clean boundaries this method missed its lab check, as in earlier studies, since real polycrystals resisted up to several times as much.", "doubts": ["Some of these results are doubtful; see the notes after them."], "the_dilute_site": {"about": "In r²SCAN, PBEsol and RPBE, on r²SCAN's structures, scaled to each method's lattice, at a fixed length and at 0 K. A negative energy favours the boundary over the guest's lowest such site in the bulk. In 20 tests, twice the area moved such an energy by about 0.04 eV on average (3 to 6% of the mean size), and by 0.2 eV at most. The lab check above isn't of these energies.", "sort": "in place of Al", "distance_from_the_boundary's_plane_A": 0.0, "segregation_energy_eV": {"r²SCAN": -0.95, "PBEsol": -0.94, "RPBE": -0.91}}, "by_coverage": [{"guests_per_nm2": 1.1, "guests'_spacing_along_their_rows_and_between_those_A": [9.6, 9.5], "doubts": ["Some of these results are doubtful; see the notes after them."], "results": {"r²SCAN": {"specific_resistance_fOhm_m2": 0.572, "conductance_per_fOhm_m2": 0.6054, "perfect_crystal's_ballistic_conductance_per_fOhm_m2": 0.926, "percent_of_channels_reflected": 34.7, "program's_estimate_of_the_k_sum's_error_in_the_conductance_percent": 0.7}, "PBEsol": {"specific_resistance_fOhm_m2": 0.522, "conductance_per_fOhm_m2": 0.638, "perfect_crystal's_ballistic_conductance_per_fOhm_m2": 0.956, "percent_of_channels_reflected": 33.3, "program's_estimate_of_the_k_sum's_error_in_the_conductance_percent": 0.7}, "LAK": {"specific_resistance_fOhm_m2": 0.593, "conductance_per_fOhm_m2": 0.5908, "perfect_crystal's_ballistic_conductance_per_fOhm_m2": 0.91, "percent_of_channels_reflected": 35.1, "program's_estimate_of_the_k_sum's_error_in_the_conductance_percent": 0.7}}, "clean_boundary's_specific_resistance_fOhm_m2": {"r²SCAN": 0.502, "PBEsol": 0.447, "LAK": 0.524}, "added_resistance_fOhm_m2": {"r²SCAN": 0.07, "PBEsol": 0.075, "LAK": 0.069}, "added_as_percent_of_the_clean": {"r²SCAN": 14, "PBEsol": 17, "LAK": 13}, "agreement": "All 3 methods with a value have it raise the resistance, by 13% to 17%.", "in_r²SCAN": {"guest's_neighbours_within_1.25_times_its_shortest_bonds_A": {"Al": [2.34, 2.36, 2.36, 2.42, 2.42], "Cu": [2.54, 2.54, 2.54, 2.54]}, "widening_over_the_clean_boundary_A": -0.09, "grains'_slide_from_the_start_A": 0.0, "largest_change_in_a_distance_under_3.5_A_from_the_start_A": 0.03, "guest's_Bader_charge_e": -2.4}, "notes_on_the_results": {"doubts": ["In r²SCAN and PBEsol and LAK this cell or the clean one lacks the second, refined self-consistent run, so their difference is less sure."]}}, {"guests_per_nm2": 2.2, "guests'_spacing_along_their_rows_and_between_those_A": [4.8, 9.5], "doubts": ["Some of these results are doubtful; see the notes after them."], "results": {"r²SCAN": {"specific_resistance_fOhm_m2": 0.597, "conductance_per_fOhm_m2": 0.5959, "perfect_crystal's_ballistic_conductance_per_fOhm_m2": 0.925, "percent_of_channels_reflected": 35.6, "program's_estimate_of_the_k_sum's_error_in_the_conductance_percent": 0.7}, "PBEsol": {"specific_resistance_fOhm_m2": 0.562, "conductance_per_fOhm_m2": 0.6218, "perfect_crystal's_ballistic_conductance_per_fOhm_m2": 0.956, "percent_of_channels_reflected": 34.9, "program's_estimate_of_the_k_sum's_error_in_the_conductance_percent": 0.7}, "LAK": {"specific_resistance_fOhm_m2": 0.621, "conductance_per_fOhm_m2": 0.581, "perfect_crystal's_ballistic_conductance_per_fOhm_m2": 0.909, "percent_of_channels_reflected": 36.1, "program's_estimate_of_the_k_sum's_error_in_the_conductance_percent": 0.7}}, "clean_boundary's_specific_resistance_fOhm_m2": {"r²SCAN": 0.502, "PBEsol": 0.447, "LAK": 0.524}, "added_resistance_fOhm_m2": {"r²SCAN": 0.095, "PBEsol": 0.115, "LAK": 0.097}, "added_as_percent_of_the_clean": {"r²SCAN": 19, "PBEsol": 26, "LAK": 18}, "agreement": "All 3 methods with a value have it raise the resistance, by 18% to 26%.", "in_r²SCAN": {"guest's_neighbours_within_1.25_times_its_shortest_bonds_A": {"Al": [2.31, 2.4, 2.4, 2.41, 2.41], "Cu": [2.54, 2.54, 2.54, 2.54]}, "widening_over_the_clean_boundary_A": -0.25, "grains'_slide_from_the_start_A": 0.0, "largest_change_in_a_distance_under_3.5_A_from_the_start_A": 0.17, "guest's_Bader_charge_e": "left out, as the program doubted its basins"}, "notes_on_the_results": {"doubts": ["In r²SCAN and PBEsol and LAK this cell or the clean one lacks the second, refined self-consistent run, so their difference is less sure."]}}], "the_boundary": {"about": "In r²SCAN, for the clean boundary in the periodic bicrystal. A bond joins unlike atoms within 3.2 Å. An atom is disturbed if its neighbours lie, as a root mean square, over a tenth of the shortest bond from their places in either grain.", "lattice_constants_A": [6.001, 6.001, 4.8], "energy_J_m2": 0.273, "excess_volume_A3_per_A2": 0.07, "repeat's_area_A2": 45.5, "the_boundary's_plane_is": "a mirror", "disturbed_atoms_per_nm2": 22.0, "net_bonds_missing_per_nm2": 0.0, "shortest_distances_A": {"bicrystal": {"Al–Al": 2.64, "Al–Cu": 2.38, "Cu–Cu": 2.35}, "bulk": {"Al–Al": 2.7, "Al–Cu": 2.56, "Cu–Cu": 2.4}}}, "structure_at_2.2_guests_per_nm2": {"guest's_place_among_the_atoms_between_counted_from_0": 35, "repeat_in_the_plane_A": [[4.7997, 0.0, 0.0], [2.3999, 9.4891, 0.0]], "lower_crystal": {"fills_the_heights_below_A": 2.867, "vectors_A": [[4.7997, 0.0, 0.0], [-2.3999, 9.4891, 0.0], [-2.3999, 3.7956, 1.8978]], "atoms_A": [["Cu", 1.197, 2.853, 5.714], ["Cu", 3.597, 2.853, 5.714], ["Al", -0.003, -0.598, 7.871], ["Al", 2.397, 4.407, 7.352], ["Al", -0.003, 2.594, 7.956], ["Al", 2.397, 1.215, 7.267]]}, "atoms_between_A": [["Al", 4.797, 3.114, 3.464], ["Al", 4.797, 6.309, 3.547], ["Cu", 5.998, 8.544, 3.813], ["Cu", 3.596, 8.544, 3.813], ["Al", 2.397, 1.291, 4.071], ["Al", 2.397, 4.5, 4.157], ["Al", 2.397, 6.911, 5.375], ["Al", 4.797, 0.615, 5.443], ["Cu", 1.199, 2.854, 5.698], ["Cu", 3.596, 2.854, 5.698], ["Al", 4.797, 5.098, 5.973], ["Al", 4.797, 8.286, 6.06], ["Al", 2.397, 1.216, 7.247], ["Al", 2.397, 4.422, 7.31], ["Cu", 3.597, 6.649, 7.619], ["Cu", 5.997, 6.649, 7.619], ["Al", 2.397, 8.894, 7.841], ["Al", 4.797, 2.581, 7.927], ["Al", 4.797, 4.993, 9.159], ["Al", 4.797, 8.21, 9.217], ["Cu", 3.595, 0.952, 9.492], ["Cu", 1.2, 0.952, 9.493], ["Al", 2.397, 3.219, 9.692], ["Al", 2.397, 6.306, 9.856], ["Al", 4.797, 2.573, 10.967], ["Al", 2.397, 8.742, 10.976], ["Cu", 3.588, 4.711, 11.415], ["Cu", 1.206, 4.711, 11.415], ["Al", 4.797, 6.887, 11.627], ["Al", 2.397, 0.578, 11.705], ["Al", 2.397, 6.126, 13.219], ["Al", 2.397, 3.195, 13.22], ["Al", 4.797, 1.086, 13.22], ["Cu", 6.002, 8.398, 13.22], ["Cu", 3.593, 8.398, 13.22], ["Ni", 4.797, 3.397, 13.22], ["Al", 2.397, 0.579, 14.734], ["Al", 4.797, 6.887, 14.812], ["Cu", 1.207, 4.711, 15.024], ["Cu", 3.588, 4.711, 15.024], ["Al", 2.397, 8.743, 15.464], ["Al", 4.797, 2.574, 15.472], ["Al", 2.397, 6.307, 16.583], ["Al", 2.398, 3.22, 16.747], ["Cu", 1.2, 0.952, 16.947], ["Cu", 3.595, 0.953, 16.947], ["Al", 4.798, 8.211, 17.222], ["Al", 4.797, 4.994, 17.28], ["Al", 4.798, 2.582, 18.513], ["Al", 2.398, 8.895, 18.599], ["Cu", 5.997, 6.65, 18.82], ["Cu", 3.598, 6.65, 18.82], ["Al", 2.398, 4.423, 19.129], ["Al", 2.398, 1.217, 19.193], ["Al", 4.797, 8.287, 20.379], ["Al", 4.798, 5.099, 20.466], ["Cu", 3.596, 2.856, 20.741], ["Cu", 1.199, 2.856, 20.741], ["Al", 4.798, 0.617, 20.996], ["Al", 2.398, 6.912, 21.065], ["Al", 2.398, 4.502, 22.282], ["Al", 2.398, 1.293, 22.368], ["Cu", 3.596, 8.546, 22.626], ["Cu", 5.999, 8.546, 22.626], ["Al", 4.798, 6.31, 22.892], ["Al", 4.798, 3.116, 22.975]], "upper_crystal": {"fills_the_heights_above_A": 23.572, "vectors_A": [[-4.7997, 0.0, 0.0], [2.3999, -9.4891, 0.0], [2.3999, -3.7956, 1.8978]], "atoms_A": [["Cu", 1.198, 0.957, 16.93], ["Cu", -1.202, 0.957, 16.93], ["Al", 2.398, 4.408, 19.088], ["Al", -0.002, -0.596, 18.568], ["Al", 2.398, 1.217, 19.172], ["Al", -0.002, 2.595, 18.483]]}}, "notes_on_the_results": {"doubts": ["Its disturbed atoms lie in separate layers, or spread over more than 9 Å, so it may include a fault beside the named boundary, and its values are those of the whole."]}, "run_times": ["r²SCAN relaxation between two leads, in our DFT code (114 atoms): 16 s on one H200.", "r²SCAN relaxation of a bicrystal and its third vector, in our DFT code, 4 runs (84 to 168 atoms): 23 to 133 s each on 32 vCPUs (AMD EPYC 9755, Intel Xeon 6975P-C).", "r²SCAN relaxation between two leads, in our DFT code, 2 runs (114 to 228 atoms): 116 to 237 s each on 32 vCPUs (AMD EPYC 9755).", "r²SCAN transmission in our DFT code (324 atoms): 285 s on one H100.", "PBEsol transmission in our DFT code (324 atoms): 226 s on one H100.", "LAK transmission in our DFT code, 2 runs (162 to 324 atoms): 117 to 341 s each on one H100.", "r²SCAN transmission in our DFT code, 2 runs (162 atoms): 1,125 to 2,294 s each on 32 vCPUs (AMD EPYC, AMD EPYC 9755).", "PBEsol transmission in our DFT code, 2 runs (162 atoms): 914 to 2,330 s each on 32 vCPUs (AMD EPYC 9755, Intel Xeon).", "LAK transmission in our DFT code (162 atoms): 2,949 s on 32 vCPUs (AMD EPYC)."]}